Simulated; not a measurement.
{"formula": "Cs2TiBr4", "space_group": "I4/mmm", "property": "refractive index and optical absorption", "method": {"name": "r²SCAN+U+rVV10 by independent particles, moved to HSE06's gap, without excitons, local fields, phonons or spin–orbit coupling", "program": "dft", "known_error": "We have no test on magnets, and in our tests on 54 other crystals with direct gaps over 1.2 eV, it missed the refractive index measured below the gap by 3% on average."}, "notes": ["In a magnet one shift for all transitions is crude, and those within an ion's own shell, which colour many such crystals, are missing.", "The onsets share the error of HSE06's gap. In our tests on 44 magnetic insulators of 3d metals, HSE06 missed the measured gap, mostly an edge of absorption, by 0.7 eV on average, and was usually too wide.", "The remaining notes are on the crystal's structure and ground state.", "In our tests on five chlorides and bromides, the gap in r²SCAN with a U was up to 1.5 eV too narrow.", "r²SCAN+U+rVV10 can choose the wrong magnetic order, or give one to a crystal that really has none."], "caution": "Some of these results are doubtful; see the notes after them.", "values": {"refractive_index_at_long_wavelengths": 1.77, "electronic_permittivity": 3.13, "refractive_index_at_589_nm": 1.81, "refractive_index_at_589_nm_by_polarisation": {"across c": 1.8, "along c": 1.81}, "birefringence_at_long_wavelengths": 0.004, "birefringence_at_589_nm": 0.003, "abbe_number": 28, "onset_of_direct_absorption_at_1_per_μm_eV": 3.74, "onset_above_band_gap_eV": 1.09, "onset_of_direct_absorption_at_10_per_μm_eV": 5.32, "direct_absorption_at_589_nm_per_μm": 0, "efficiency_of_an_ideal_solar_cell_0.5_μm_thick_by_direct_absorption_percent": 1.2}, "structure": {"cell": {"a": 5.399, "c": 17.618}, "sites": [["Cs", "4e", 0, 0, 0.3579], ["Ti", "2a", 0, 0, 0], ["Br", "4c", 0, 0.5, 0], ["Br", "4e", 0, 0, 0.1547]], "relaxed_in": "r²SCAN+U+rVV10 (U = 1.4 eV on Ti)", "starting_structure": "a calculated one from the Alexandria database"}, "ground_state": {"method": "r²SCAN+U+rVV10", "program": "dft", "energy_above_hull_meV_per_atom": 17, "magnetic_order": "antiferromagnetic"}, "notes_on_the_results": {"notes": ["Every transition is moved up by 0.60 eV, which makes the least direct gap 2.80 eV, as in HSE06. The band gap in HSE06 is 2.66 eV, and without phonons nothing is absorbed between the two.", "The transition across r²SCAN+U+rVV10's least direct gap is forbidden or nearly so: its Kane energy 2|p|²/m is under 0.01 eV. The first transition at that point whose mean Kane energy is 1 eV or more lies 3.04 eV higher.", "Direct absorption that is under 1 per μm, but can still matter in a thick piece, begins at the least direct gap of 2.80 eV.", "Some polarisation reaches 1 per μm at 2.93 eV, but from 3.00 to 3.63 eV none does, and only at 4.37 eV do they all. By axis, it is first reached at 2.94 eV across c and 4.36 eV along c. In between, the strongest absorption falls back to 0.00 per μm, at 3.20 eV.", "Up to 10 eV, the mean ε₂, smoothed by 0.1 eV, has 5 peaks, of which the lowest in energy and the most prominent are 0.16 at 3.8 eV, 0.84 at 5.4 eV, 4.6 at 7.9 eV and 4.1 at 8.9 eV.", "Sunlight (AM1.5G) offers 4.4 mA/cm² above the band gap of 2.66 eV, of which a film 500 nm thick on a mirror, with no reflection at its front, absorbs 0.6 by direct transitions. With only the radiative loss of a perfect absorber with that gap, a film's efficiency would be 1.2%.", "The order of its spins splits polarisations that the given structure makes alike, so the spread of the onsets is unsure, and the birefringence may owe something to that order.", "A weaker band lies below the main absorption, and the onset at 1 per μm may be either's."]}, "run_times": {"this_property": ["HSE06 single point with band energies (14 atoms, 20 k-points, bands at 9 k-points, spin-polarised): 38 s on 16 vCPUs (Intel Xeon).", "r²SCAN+U+rVV10 single point with independent-particle optics (14 atoms, 72 k-points, 155 bands, k·p interpolation between the k-points, spin-polarised): 41 s on 16 vCPUs (AMD EPYC).", "r²SCAN+U+rVV10 single point with independent-particle optics (14 atoms, 72 k-points, 1 k-point for the optics, 40 empty bands, spin-polarised): 48 s on 16 vCPUs (Intel Xeon).", "Together these used 34 vCPU-minutes."]}}